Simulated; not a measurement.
{"formula": "AgMoO2(AsO4)", "space_group": "P2_12_12_1", "property": "relaxed structure and formation energy", "method": {"name": "r²SCAN", "program": "dft", "known_error": "On oxides and halides in our tests, it missed measured formation enthalpies by 0.07 eV per atom and volumes by 1% on average. Its competing phases and elements may have used any of our builds. Put on one zero, their energies agreed within 0.13 meV per atom in nine of ten, but about one magnetic run in fifty ended in another state."}, "notes": ["The hull is built from a list of measured and predicted phases of these elements, in the same method. Most of those were relaxed by a learned potential and then loosely by DFT, which in a few left the potential's cell as it was.", "In our tests the cohesive energies of 22 transition metals missed by 0.4 eV per atom on average, and a compound carries its elements' errors in proportion.", "A label such as O1 counts that element's sites, in the structure's order.", "The formation energy is relative to fcc Ag, bcc Mo, black As (not its usual form) and O₂ molecules.", "Our list of phases has no other structure of this formula, so none was compared.", "The relaxed crystal is itself among the listed phases, one from the Materials Project.", "r²SCAN puts Cu's and Ag's filled d levels too high, so such a compound's gap is typically 0.8 to 1.5 eV too narrow, and can close."], "values": {"formation_energy_eV_per_atom": -1.467, "energy_above_hull_meV_per_atom": 0, "cohesive_energy_eV_per_atom": 4.62, "band_gap_eV": 2.16, "gap_is_direct": false, "least_direct_gap_eV": 2.18, "density_g_per_cm3": 5.05, "volume_Å3_per_atom": 13.69, "magnetic_order": "none", "dimensions_of_bonding": 3, "is_polar": false, "nearest_neighbours_Å": {"As–O": 1.67, "Mo–O": 1.71, "Ag–O": 2.29}, "neighbours": {"Ag": "6 O at 2.29 to 2.79 Å [1 more O at 3.30 Å]", "Mo": "6 O (2 at 1.71 to 1.74 and 4 at 1.96 to 2.19 Å, the nearest two 103° apart) [MoO₆ octahedron, uneven bonds, angles 72 to 103°]", "As": "4 O at 1.67 to 1.70 Å [AsO₄ tetrahedron, angles 104 to 113°]", "O1 and O6": "1 As at 1.68 to 1.69 Å, 1 Mo at 2.00 to 2.16 Å (As–O–Mo 130 to 133°) and 1 Ag at 2.66 to 2.79 Å", "O2": "1 As at 1.70 Å and 1 Mo at 1.96 Å (As–O–Mo 129°)", "O3": "1 Mo at 1.71 Å and 1 Ag at 2.54 Å (Mo–O–Ag 147°)", "O4": "1 As at 1.67 Å, 1 Mo at 2.19 Å (As–O–Mo 125°) and 1 Ag at 2.48 Å", "O5": "1 Mo at 1.74 Å and 2 Ag at 2.29 and 2.41 Å"}, "shortest_distances_of_other_pairs_Å": {"Ag–Ag": 3.63, "Ag–Mo": 3.64}, "lowest_mixture_of_other_formulas": [{"formula": "AgAsO3", "space_group": "R-3", "share_of_atoms": 0.556, "formation_energy_eV_per_atom": -0.987, "structure_is_from": "the Materials Project"}, {"formula": "MoO3", "space_group": "P2_1/c", "share_of_atoms": 0.444, "formation_energy_eV_per_atom": -2.069, "structure_is_from": "the Materials Project"}], "energy_above_that_mixture_meV_per_atom": 0}, "structure": {"cell": {"a": 6.547, "b": 7.494, "c": 10.044}, "sites": [["Ag", "4a", 0.0154, 0.1459, 0.5059], ["Mo", "4a", 0.2376, 0.7036, 0.3191], ["As", "4a", 0.2444, 0.7084, 0.6606], ["O", "4a", 0.0374, 0.8436, 0.6665], ["O", "4a", 0.0541, 0.1482, 0.1681], ["O", "4a", 0.2294, 0.9114, 0.3887], ["O", "4a", 0.2484, 0.4107, 0.02], ["O", "4a", 0.2405, 0.7483, 0.1491], ["O", "4a", 0.2487, 0.5827, 0.7985]], "relaxed_in": "r²SCAN", "before_relaxation": {"source": "a calculated one from the Materials Project", "space_group": "P2_12_12_1", "cell": {"a": 6.649, "b": 7.339, "c": 10.332}, "sites": [["Ag", "4a", 0.0196, 0.1944, 0.4944], ["Mo", "4a", 0.2483, 0.6987, 0.3297], ["As", "4a", 0.2499, 0.7129, 0.6591], ["O", "4a", 0.0445, 0.8578, 0.6567], ["O", "4a", 0.0449, 0.1417, 0.1585], ["O", "4a", 0.2448, 0.9158, 0.3983], ["O", "4a", 0.2457, 0.4245, 0.0251], ["O", "4a", 0.2491, 0.7483, 0.1616], ["O", "4a", 0.2498, 0.5999, 0.8042]]}}, "notes_on_the_results": {"notes": ["DFT reaches this structure both by itself and after a learned potential has taken the relaxation's first steps. No distortion of lower symmetry was looked for, except any that an order of spins or orbitals brings, so the crystal may be unstable against one.", "Through its 6 O, Ag shares a face with 1 Mo, and corners with 2 Ag (Ag–O–Ag 101°), 3 Mo and 3 As. Through its 6 O, Mo shares a face with 1 Ag, and corners with 3 Ag and 4 As. Through its 4 O, As shares corners with 3 Ag and 4 Mo.", "The MoO₃ in the mixture lies 28 meV per atom below a measured form, which is in space group Pnma (COD 9014987).", "No moments survive from a start with parallel spins.", "The band gap is indirect, from a point near k = (0.4, 0.25, 0) to the zone-boundary point k = (0.5, 0.5, 0). At their nearest, the two edges' k-points lie 0.23 Å⁻¹ apart. The least direct gap lies at a point near k = (0.44, 0.37, 0). Here k is in the reciprocal axes of the conventional cell."]}, "run_times": {"relaxation_and_ground_state": ["The learned potential PET-MAD, first guess at the structure, which DFT may not use (36 atoms): 21 s on 4 vCPUs (Intel Xeon).", "r²SCAN single point, 3 runs (36 atoms): from 60 s (24 k-points, spin-polarised) to 2.4 min (80 k-points) on 4 vCPUs (Intel Xeon), summing to 4.5 min.", "r²SCAN relaxation, 2 runs (36 atoms): 63 s (24 k-points, 8 steps) and 92 s (18 k-points, 7 steps) on 4 vCPUs (Intel Xeon 6975P-C).", "r²SCAN single point with band energies (36 atoms, 24 k-points, bands at 57 k-points): 38 s on 16 vCPUs (AMD EPYC).", "r²SCAN single point with band energies, 4 runs (36 atoms, 24 k-points): from 33 s (bands at 10 k-points) to 52 s (bands at 26 k-points) on 4 vCPUs, summing to 2.8 min.", "Together these used 51 vCPU-minutes."]}}